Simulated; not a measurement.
{"formula": "MgZn7O8", "space_group": "P3m1", "property": "point defect", "of": {"defect": "Co on Mg's site"}, "method": {"name": "r²SCAN supercell at one k-point, searched from several starting structures in PBEsol, corrected for its size, and set against HSE06's band edges", "program": "VASP 6.6.1, with our DFT code for the band edges and the permittivity, and pydefect 0.10.1 for the correction", "known_error": "Twenty-nine levels of Ti to Cu, nearly all in tetrahedral semiconductors, were 0.2 eV from measured ones on average, but both in gaps of over 3.5 eV were 0.8 too high; formation energies were 0.5 eV off for Schottky and Frenkel pairs, nearly all in halides, and a like calculation of neutral oxygen vacancies was 0.8 eV off."}, "notes": ["Charges from +3 to −1 were calculated, in a supercell of 96 atoms whose images lie 10.4 Å apart. There, at one mean-value k-point, away from Γ, VASP relaxed 22 defect structures with PBEsol, and then, with r²SCAN, the best at each charge that the defect held. A relaxation stops, often at its first step in the second functional, once it is predicted to gain under 4 meV more in the first or 8 meV in the second, and that gain is counted. One that runs out of steps may have up to 50 meV left. The size correction (after Kumagai and Oba) uses a static permittivity of 8.2 to 9.1 by axis.", "Only the nearest neighbours are listed, so longer bonds may be left out.", "The remaining notes are on the crystal's structure and ground state.", "The gap of an oxide of Zn, Cd, In or tetravalent Sn in r²SCAN is often half the real one."], "caution": "Some of these results are doubtful; see the notes after them.", "structure": {"cell": {"a": 6.478, "c": 5.199}, "sites": [["Mg", "1a", 0, 0, 0], ["Zn", "1b", "1/3", "2/3", 0.4987], ["Zn", "3d", 0.5007, 0.4993, 0.998], ["Zn", "3d", 0.8332, 0.1668, 0.5005], ["O", "1a", 0, 0, 0.3792], ["O", "1b", "1/3", "2/3", 0.8799], ["O", "3d", 0.5001, 0.4999, 0.3796], ["O", "3d", 0.8342, 0.1658, 0.8809]], "relaxed_in": "r²SCAN", "starting_structure": "a calculated one from the Materials Project"}, "values": {"stable_charges": null, "transition_levels": null, "formation_energy_with_fermi_level_at_valence_band_top_eV": null, "formation_energy_with_fermi_level_in_mid_gap_eV": null}, "ground_state": {"method": "r²SCAN", "program": "our DFT code", "energy_above_hull_meV_per_atom": 12, "magnetic_order": "none"}, "notes_on_the_results": {"notes": ["The band edges are HSE06's, by our DFT code, 2.8 eV apart. Aligned by the mean electrostatic potential, HSE06's valence-band top lies 0.92 eV below r²SCAN's, and its conduction-band bottom 0.36 eV above r²SCAN's, whose gap is 1.54 eV with the supercell's settings. Unless it is said below, a deep level stays put while those edges move, so its depth changes by that edge's shift.", "The defect's levels aren't settled, since at a charge of +3 a run didn't finish or didn't settle.", "The study goes on without counting those runs of the defect, so none of the numbers below is settled. As the Fermi level rises through the gap, the defect's charge goes from +2 to +1, then 0. (+2/+1) lies 0.37 eV above the valence-band top and 2.44 eV below the conduction-band bottom. (+1/0) lies 1.52 eV above the valence-band top and 1.30 eV below the conduction-band bottom.", "At a charge of +1, with four unpaired electrons and 77% of the atoms' spin on one Co, it has 4 O at 1.89 Å, where Mg had 4 O at 1.96 Å. At a charge of 0, with three unpaired electrons and 90% of the atoms' spin on one Co, it has 4 O at 1.97 Å, where Mg had 4 O at 1.96 Å. At a charge of +2, with five unpaired electrons and 64% of the atoms' spin on one Co, it has 4 O at 1.84 Å, where Mg had 4 O at 1.96 Å.", "Formation energy, not settled: 0.03 eV with the Fermi level in mid-gap (−1.76 eV at the valence-band top and 0.14 eV at the conduction-band bottom), under the conditions of growth that favour the defect most, with chemical potentials, counted from the elements at 0 K, of 0.00 eV for Co and −3.54 eV for Mg, in equilibrium with elemental Co, solid ZnO from the Materials Project and solid ZnCo₂O₄ from the Materials Project. Where the energy is below zero, the defect would form until it had moved the Fermi level. These energies put the crystal 12 meV per atom above its competing phases of other formulas, which is within the functional's error, so it is taken as level with them, which narrows the chemical potentials' range or fixes them.", "At a charge of 0 the defect can capture a hole from the valence-band top, which frees 1.52 eV. Its luminescence isn't settled, since its levels aren't, so these numbers are only for information. The atoms then move, by 1.1 amu^½ Å in mass-weighted distance, and give 0.57 eV to phonons, so the emission peaks at 0.95 eV. Of that relaxation, 0.20 eV is the correction for the cell's size, mostly for the ions' polarisation beyond it. The motion and its forces are only those within the cell. By the forces that set off that motion, the phonons' mean energy is 56 meV, and so the Huang–Rhys factor is 10. That makes the band 0.42 eV wide at half its height in the cold, and 0.47 eV at 300 K. The two states' parabolas cross 0.40 eV up, which is the classical barrier to capture without light. Any error in HSE06's gap passes into these energies.", "At a charge of +3 at least one starting structure didn't settle, or rearranged the whole cell, and is left out. Where Co has a partly filled d or f shell, its levels are less sure, since r²SCAN misplaces such a shell."]}, "run_times": {"this_property": ["Our DFT code, r²SCAN single point (16 atoms, 60 k-points): 10 s on 4 vCPUs (Intel Xeon 6975P-C).", "Our DFT code, HSE06 single point (16 atoms, 60 k-points): 25 s on 16 vCPUs (AMD EPYC).", "Our DFT code, r²SCAN single point with band energies (16 atoms, 150 k-points, bands at 4 k-points): 10 s on 4 vCPUs (AMD EPYC).", "Our DFT code, r²SCAN DFPT Γ-point phonons, permittivity and Born charges with their ground state (16 atoms, 150 k-points, further k-points of its own for the field's response): 1.8 min on 16 vCPUs (Intel Xeon).", "pydefect, finite-size charge corrections, 22 runs: 2 to 4 s each on 4 vCPUs, summing to 64 s.", "Its runs, timed or not, include those on the perfect crystal, and any on an element, but not those behind its hull of competing phases."]}}